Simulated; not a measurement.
{"formula": "Lu6WO12", "space_group": "R-3", "property": "point defect", "of": {"defect": "Eu on Lu's site"}, "method": {"name": "r²SCAN supercell at one k-point, searched from several starting structures in PBEsol, corrected for its size, and set against HSE06's band edges", "program": "VASP 6.6.1, with our DFT code for the band edges and the permittivity, and pydefect 0.10.1 for the correction", "known_error": "Levels of a 4f shell weren't checked against measurement, but in r²SCAN Eu's lay 1.1 and 2.9 eV nearer the valence band, in two crystals, than an empirical model of spectra puts them; formation energies were 0.5 eV off for Schottky and Frenkel pairs, nearly all in halides, and a like calculation of neutral oxygen vacancies was 0.8 eV off."}, "notes": ["Charges from +2 to −2 were calculated, in a supercell of 76 atoms whose images lie 9.6 Å apart. There, at one mean-value k-point, away from Γ, VASP relaxed 17 defect structures with PBEsol, and then, with r²SCAN, the best at each charge that the defect held. A relaxation stops, often at its first step in the second functional, once it is predicted to gain under 4 meV more in the first or 8 meV in the second, and that gain is counted. One that runs out of steps may have up to 50 meV left. The size correction (after Kumagai and Oba) uses a static permittivity of 18 to 27 by axis.", "The band edges are HSE06's, by our DFT code, 4.3 eV apart. Aligned by the mean electrostatic potential, HSE06's valence-band top lies 0.96 eV below r²SCAN's, and its conduction-band bottom 0.40 eV above r²SCAN's, whose gap is 2.96 eV with the supercell's settings. These values leave out spin–orbit coupling, which narrows the ground state's gap by 0.24 eV. Unless it is said below, a deep level stays put while those edges move, so its depth changes by that edge's shift.", "Each charge's spin was set by Hund's rule. An electron that might trap itself beside it wasn't sought. Only the nearest neighbours are listed, so longer bonds may be left out.", "The remaining notes are on the crystal's structure and ground state.", "In a wide-gap oxide of Ti, V, Nb, Ta, Mo or W, the gap in r²SCAN is typically 0 to 15% below the measured edge of absorption, by our tests.", "With spin–orbit coupling a gap in r²SCAN is usually too narrow, so it needn't be nearer the real one than the gap without."], "caution": "Some of these results are doubtful; see the notes after them.", "values": {"stable_charges": null, "transition_levels": null, "formation_energy_with_fermi_level_at_valence_band_top_eV": null, "formation_energy_with_fermi_level_in_mid_gap_eV": null}, "structure": {"cell": {"a": 9.601, "c": 9.118}, "sites": [["Lu", "18f", 0.0395, 0.2535, 0.6422], ["W", "3a", 0, 0, 0], ["O", "18f", 0.0301, 0.2209, 0.3981], ["O", "18f", 0.0338, 0.1836, 0.8852]], "relaxed_in": "r²SCAN", "starting_structure": "a calculated one from the Alexandria database"}, "ground_state": {"method": "r²SCAN", "program": "our DFT code", "energy_above_hull_meV_per_atom": 0, "magnetic_order": "none"}, "notes_on_the_results": {"notes": ["The defect's levels aren't settled, since at a charge of −2 a run didn't finish or didn't settle.", "The study goes on without counting those runs of the defect, so none of the numbers below is settled. That leaves no calculated state at a charge of −2, though one there may be stable. It may lie far lower, so any formation energy below may be far too high, and any charge beyond those that were calculated is a guess. r²SCAN also puts Lu's 4f levels so high that they would take a hole that belongs elsewhere. As the Fermi level rises through the gap, the defect's charge goes from +1 to 0, then −1. (+1/0) lies 1.07 eV above the valence-band top and 3.25 eV below the conduction-band bottom. (0/−1) lies 3.38 eV above the valence-band top and 0.94 eV below the conduction-band bottom. But one of the defect's orbitals is on the border between those that move with their band edge and those that don't, which leaves its donor level (between 3.25 and 4.21 eV below the conduction-band bottom) unsettled.", "At a charge of 0, with six unpaired electrons and 97% of the atoms' spin on one Eu, it has 7 O at 2.19 to 2.62 Å, where Lu had 7 O at 2.14 to 2.68 Å. At a charge of −1, with seven unpaired electrons and 90% of the atoms' spin on one Eu, it has 7 O at 2.24 to 2.66 Å, where Lu had 7 O at 2.14 to 2.68 Å. At a charge of +1, with five unpaired electrons and 86% of the atoms' spin on one Eu, it has 7 O at 2.14 to 2.61 Å, where Lu had 7 O at 2.14 to 2.68 Å.", "Formation energy, not settled: 0.01 eV with the Fermi level in mid-gap (−1.05 eV at the valence-band top and −0.93 eV at the conduction-band bottom), under the conditions of growth that favour the defect most, with chemical potentials, counted from the elements at 0 K, of −5.52 eV for Eu and −7.18 eV for Lu, in equilibrium with solid Eu₆WO₁₂ from the Materials Project. Where the energy is below zero, the defect would form until it had moved the Fermi level.", "At a charge of +1 the defect can capture an electron from the conduction-band bottom, which frees 3.25 eV. Its luminescence isn't settled, since its level (+1/0) turns on whether one of its orbitals moves with a band edge, which is in doubt, so these numbers are only for information. The atoms then move, by 1.2 amu^½ Å in mass-weighted distance, and give 0.39 eV to phonons, so the emission peaks at 2.86 eV. Of that relaxation, 0.27 eV is the correction for the cell's size, mostly for the ions' polarisation beyond it. The motion and its forces are only those within the cell. By the forces that set off that motion, the phonons' mean energy is 61 meV, and so the Huang–Rhys factor is 6.4. That makes the band 0.37 eV wide at half its height in the cold, and 0.40 eV at 300 K. The two states' parabolas cross 5.2 eV up, which is the classical barrier to capture without light. Any error in HSE06's gap passes into these energies.", "At a charge of −2 at least one starting structure didn't settle, or rearranged the whole cell, and is left out. Where Eu has a partly filled d or f shell, its levels are less sure, since r²SCAN misplaces such a shell. Spin–orbit coupling is left out, though it is strong in the f shell of Eu."]}, "run_times": {"this_property": ["Our DFT code, r²SCAN single point (19 atoms, 54 k-points): 7 s on 4 vCPUs (AMD EPYC 9R45).", "Our DFT code, HSE06 single point with band energies (19 atoms, 3×3×3 k-mesh, bands at 4 k-points): 88 s on 16 vCPUs (AMD EPYC).", "Our DFT code, r²SCAN single point with band energies (19 atoms, 100 k-points, bands at 4 k-points): 15 s on 4 vCPUs (AMD EPYC).", "Our DFT code, r²SCAN DFPT Γ-point phonons, permittivity and Born charges with their ground state (19 atoms, 54 k-points, further k-points of its own for the field's response): 4.3 min on 4 vCPUs (Intel Xeon Platinum 8488C).", "pydefect, finite-size charge corrections, 16 runs: 2 to 4 s each on 4 vCPUs, summing to 41 s.", "Its runs, timed or not, include those on the perfect crystal, and any on an element, but not those behind its hull of competing phases."]}}